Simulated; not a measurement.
{"formula": "Ag2MnAlSe4", "space_group": "I-4", "property": "Bader charges", "method": {"name": "r²SCAN+rVV10, with Bader's analysis of the density", "program": "our DFT code", "known_error": "In our tests on over 100 crystals, our DFT code's and VASP's mean charges of an element differed by 0.01 e in the median, and by about 0.3 e at most, in perchlorates, where our DFT code's match a calculation with all the electrons."}, "notes": ["A Bader charge is not an oxidation state: in a salt it's usually smaller, and in an alloy it also counts how the atoms share the space.", "Our own script averages the atoms' charges, and gives any maximum of the density on a bond between two like atoms of a non-metal or metalloid to those atoms.", "Electrons between the atoms, as in an electride, count as an atom's unless the density has a maximum there.", "The remaining notes are on the crystal's structure and ground state.", "Without a U, r²SCAN+rVV10 can turn an insulating sulfide or selenide with moments into a metal, as r²SCAN did GaV₄S₈ in our tests, though most such metals had no gap in HSE06 either.", "r²SCAN+rVV10 can give a metal moments that are too large, or that the real one lacks, and can choose the wrong order."], "caution": "The crystal's structure or ground state is in some doubt; see the notes after the results.", "values": {"mean_charges_e": {"Ag": 0.36, "Mn": 1.13, "Al": 2.22, "Se": -1.02}, "mean_basin_volumes_Å3": {"Ag": 22.7, "Mn": 14.5, "Al": 6.3, "Se": 32.5}}, "structure": {"cell": {"a": 5.897, "c": 11.292}, "sites": [["Ag", "2a", 0, 0, 0], ["Ag", "2c", 0, 0.5, 0.25], ["Mn", "2b", 0, 0, 0.5], ["Al", "2d", 0, 0.5, 0.75], ["Se", "8g", 0.2229, 0.2562, 0.6278]], "relaxed_in": "r²SCAN+rVV10", "starting_structure": "a calculated one from the Alexandria database"}, "ground_state": {"method": "r²SCAN+rVV10", "program": "our DFT code", "energy_above_hull_meV_per_atom": 58, "magnetic_order": "ferromagnetic"}, "notes_on_the_results": {"notes": ["The remaining notes are on the crystal's structure and ground state.", "The Mn ions lie on a symmetry axis and, by a rough count from the net moment, may have their d level partly filled. Uniform strains that split it led to no clearly lower state, but no run started from a Jahn–Teller distortion that alternates from ion to ion. So r²SCAN+rVV10 could have missed a gap that needs such a distortion, or an order of the orbitals or charges."]}, "run_times": {"this_property": ["Our DFT code, r²SCAN+rVV10 single point with Bader charges (8 atoms, 432 k-points, spin-polarised): 47 s on 16 vCPUs (AMD EPYC)."]}}